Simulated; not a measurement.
{"material": "amorphous BeTiO₃ on Si", "family": "amorphous insulators on silicon, germanium and other cubic channels", "design": {"channel": "Si", "host": "Be", "guest": "Ti", "share": 0.5, "nitrogen": 0}, "what": "one periodic stack of amorphous BeTiO₃ and Si(001), with two interfaces", "formula": "Be26Ti26O94Si88", "method": "A stack is periodic, with two abrupt interfaces on Si(001), and has no native oxide, interlayer, hydrogen or fixed charge. The insulator has just enough extra anions to take the electrons of the faces' cut bonds. The insulator was melted and quenched between the faces by the learned potential PET-MAD, with every mass set to 25 u, under restraints that keep the channel whole, its back bonds free of anions, the anions apart and the film unpolarised. Then r²SCAN relaxed it for up to about eight steps at one k-point, with the channel's inner planes held, and lined up the two sides by the potentials at their atoms. The insulator's edges are medians over 6 cells of the glass alone, which PET-MAD quenched and r²SCAN relaxed. They are from PBE0 with 1/ε∞ of exact exchange, in one snapshot of PET-MAD's zero-point and 300 K vibrations. The channel's edges are HSE06's at r²SCAN's lattice, with the valence edge raised as spin–orbit coupling raises r²SCAN's. The code is our DFT code, but for the channel's lattice and spin–orbit shift and the glass's ε∞, which are VASP's.", "check_against_measurements": {"summary": "This method failed its check, against internal photoemission from one group on 12 channels and photoemission from seven groups on silicon. Between channels, a change in the insulator's conduction edge over the channel's valence edge was 0.68 eV off (root mean square), where 0.5 was allowed and predicting no change gives 0.70. A change of insulator was 0.69 eV off for electrons, against 0.64, and 0.87 for holes, against 0.92. Without silica, both were about twice as far off as predicting no change. Against internal photoemission, the conduction edges of insulators other than silica lay 0.5 eV too low on silicon, on average, and 0.5 eV too high on germanium. Barriers for holes were 0.7 eV too high on average, and Al₂O₃'s and HfO₂'s on silicon 0.9 to 2.3 eV too high. Nine of the alloy channels weren't compared, SiGe among them. The channel's gap, which the barrier for electrons subtracts, is unchecked, as are the density, the permittivity and the bonds.", "properties": {}}, "caveats": ["The potential feels no long-range field, and it sets where the ions near the interface end up, and so the interface's dipole. Melting eight pairs again in r²SCAN moved their mean barriers by up to 0.7 eV, and the standard errors leave that out.", "A stack has a gap if r²SCAN gives it over 0.3 eV at its one k-point. The others are averaged in, and the mean is unsound if they are the majority.", "By our own rule, a cell is partly crystallised if its cations' strongest Bragg peak is over half a perfect crystal's. Glassy ones have 0.15 to 0.4 of it, and some lie between.", "The hybrid's gaps of these glasses can miss those of real films by about 2 eV either way. Silica's is 9.9 eV against a measured 8.9 (Afanas'ev and Stesmans, 2000)."], "against_photoemission": "This very pair wasn't compared. In the check's TiO₂ on Si, the barrier for holes is 1.13 eV above one group's measured value. This design may miss by another amount.", "this_stack": {"electron_barrier_ev": null, "hole_barrier_ev": null, "r2scan_gap_at_one_k_point_ev": 0.201}, "mean_of_all_stacks": {"electron_barrier_ev": null, "hole_barrier_ev": null, "percent_with_a_gap": 20.0}, "partly_crystallised": false, "strongest_bragg_peak_of_the_cations": 0.187, "mean_atom_of_the_channel_faces": {"bonds_to_insulator_anions": 2.0, "bonds_to_insulator_cations": 0.0, "bonds_along_the_face": 0.0, "share_with_under_four_bonds": 0.0}, "largest_force_left_ev_angstrom": 0.049, "quench_ps": 14.7, "structure_from_learned_potential": {"lattice_angstrom": [[10.88, 0.0, 0.0], [0.0, 10.88, 0.0], [0.0, 0.0, 30.726]], "sites_fractional": [["Si", 0.99, 0.9774, 0.4386], ["Si", 0.248, 0.2741, 0.442], ["Si", 0.9787, 0.4674, 0.4475], ["Si", 0.2731, 0.7641, 0.4415], ["Si", 0.4706, 0.986, 0.4418], ["Si", 0.764, 0.2654, 0.4438], ["Si", 0.4689, 0.4705, 0.4429], ["Si", 0.7669, 0.7869, 0.449], ["Si", 0.1161, 0.3795, 0.396], ["Si", 0.3624, 0.1283, 0.3996], ["Si", 0.1247, 0.8629, 0.3965], ["Si", 0.3768, 0.6208, 0.3982], ["Si", 0.6211, 0.3718, 0.3999], ["Si", 0.8751, 0.1245, 0.3991], ["Si", 0.6241, 0.881, 0.4004], ["Si", 0.87, 0.6259, 0.4068], ["Si", 0.9977, 0.2478, 0.3536], ["Si", 0.2461, 0.998, 0.3543], ["Si", 0.994, 0.74, 0.3555], ["Si", 0.248, 0.5015, 0.3537], ["Si", 0.4965, 0.2469, 0.3551], ["Si", 0.7488, 0.0013, 0.3546], ["Si", 0.5034, 0.75, 0.3553], ["Si", 0.7484, 0.5026, 0.3573], ["Si", 0.125, 0.125, 0.3098], ["Si", 0.375, 0.375, 0.3098], ["Si", 0.125, 0.625, 0.3098], ["Si", 0.375, 0.875, 0.3098], ["Si", 0.625, 0.125, 0.3098], ["Si", 0.875, 0.375, 0.3098], ["Si", 0.625, 0.625, 0.3098], ["Si", 0.875, 0.875, 0.3098], ["Si", 0.0, 0.0, 0.2656], ["Si", 0.25, 0.25, 0.2656], ["Si", 0.0, 0.5, 0.2656], ["Si", 0.25, 0.75, 0.2656], ["Si", 0.5, 0.0, 0.2656], ["Si", 0.75, 0.25, 0.2656], ["Si", 0.5, 0.5, 0.2656], ["Si", 0.75, 0.75, 0.2656], ["Si", 0.125, 0.375, 0.2213], ["Si", 0.375, 0.125, 0.2213], ["Si", 0.125, 0.875, 0.2213], ["Si", 0.375, 0.625, 0.2213], ["Si", 0.625, 0.375, 0.2213], ["Si", 0.875, 0.125, 0.2213], ["Si", 0.625, 0.875, 0.2213], ["Si", 0.875, 0.625, 0.2213], ["Si", 0.0, 0.25, 0.177], ["Si", 0.25, 0.0, 0.177], ["Si", 0.0, 0.75, 0.177], ["Si", 0.25, 0.5, 0.177], ["Si", 0.5, 0.25, 0.177], ["Si", 0.75, 0.0, 0.177], ["Si", 0.5, 0.75, 0.177], ["Si", 0.75, 0.5, 0.177], ["Si", 0.125, 0.125, 0.1328], ["Si", 0.375, 0.375, 0.1328], ["Si", 0.125, 0.625, 0.1328], ["Si", 0.375, 0.875, 0.1328], ["Si", 0.625, 0.125, 0.1328], ["Si", 0.875, 0.375, 0.1328], ["Si", 0.625, 0.625, 0.1328], ["Si", 0.875, 0.875, 0.1328], ["Si", 0.9994, 0.0017, 0.0866], ["Si", 0.2511, 0.2503, 0.0869], ["Si", 0.9958, 0.5074, 0.088], ["Si", 0.2475, 0.7528, 0.0885], ["Si", 0.499, 0.0019, 0.0888], ["Si", 0.7497, 0.2513, 0.0889], ["Si", 0.5001, 0.5003, 0.0866], ["Si", 0.7483, 0.7522, 0.086], ["Si", 0.1277, 0.3857, 0.0457], ["Si", 0.3782, 0.1235, 0.0423], ["Si", 0.1285, 0.8798, 0.0419], ["Si", 0.3726, 0.6293, 0.0441], ["Si", 0.6288, 0.3743, 0.0428], ["Si", 0.873, 0.1298, 0.0433], ["Si", 0.626, 0.8856, 0.0429], ["Si", 0.8721, 0.63, 0.0393], ["Si", 0.9833, 0.2812, 0.0042], ["Si", 0.2732, 0.9831, 0.9956], ["Si", 0.0235, 0.7375, 0.9975], ["Si", 0.2304, 0.5256, 0.9984], ["Si", 0.5246, 0.2284, 0.9991], ["Si", 0.7346, 0.0249, 0.9958], ["Si", 0.4772, 0.778, 0.0027], ["Si", 0.77, 0.4767, 0.9957], ["O", 0.1921, 0.0825, 0.8595], ["O", 0.587, 0.0295, 0.5635], ["O", 0.6661, 0.6435, 0.6117], ["O", 0.62, 0.9064, 0.6382], ["O", 0.3237, 0.2296, 0.6181], ["O", 0.0332, 0.0101, 0.7121], ["Be", 0.8753, 0.2655, 0.6837], ["Be", 0.0245, 0.2254, 0.6169], ["Ti", 0.3453, 0.8333, 0.7546], ["O", 0.6377, 0.2988, 0.8037], ["O", 0.048, 0.5381, 0.5797], ["O", 0.2768, 0.2517, 0.7095], ["O", 0.1278, 0.7714, 0.5684], ["Be", 0.4096, 0.5409, 0.7704], ["O", 0.2296, 0.7044, 0.9044], ["Ti", 0.6274, 0.6481, 0.9163], ["O", 0.002, 0.0094, 0.5566], ["Be", 0.2647, 0.5664, 0.908], ["O", 0.8782, 0.3753, 0.9848], ["Be", 0.7996, 0.5838, 0.6088], ["O", 0.4066, 0.4173, 0.7458], ["O", 0.4743, 0.2443, 0.8754], ["Be", 0.8328, 0.2066, 0.8877], ["O", 0.1023, 0.6601, 0.6608], ["O", 0.9969, 0.7892, 0.9479], ["Ti", 0.3454, 0.0213, 0.8358], ["O", 0.331, 0.6454, 0.7448], ["O", 0.8309, 0.4544, 0.6206], ["Ti", 0.725, 0.5003, 0.6929], ["O", 0.9073, 0.395, 0.7843], ["Ti", 0.1007, 0.4044, 0.5457], ["O", 0.5295, 0.0497, 0.8271], ["O", 0.1758, 0.8069, 0.7286], ["O", 0.8072, 0.9638, 0.9564], ["O", 0.0066, 0.8932, 0.6397], ["O", 0.7086, 0.2598, 0.5762], ["Be", 0.0347, 0.6637, 0.5569], ["O", 0.1417, 0.4634, 0.6969], ["Be", 0.4871, 0.9661, 0.5329], ["O", 0.0669, 0.2337, 0.9642], ["Ti", 0.9738, 0.8708, 0.5805], ["O", 0.994, 0.6474, 0.8803], ["Be", 0.6921, 0.4363, 0.8974], ["O", 0.05, 0.4828, 0.4945], ["Be", 0.578, 0.9187, 0.8135], ["O", 0.3996, 0.8618, 0.5458], ["Ti", 0.4311, 0.4504, 0.5415], ["O", 0.8881, 0.2285, 0.6361], ["O", 0.0916, 0.3592, 0.6282], ["Ti", 0.8849, 0.6471, 0.7435], ["Ti", 0.0431, 0.4031, 0.7474], ["Be", 0.6676, 0.9512, 0.5925], ["O", 0.5074, 0.5112, 0.4923], ["O", 0.3578, 0.3724, 0.4544], ["O", 0.8807, 0.8855, 0.4555], ["O", 0.3307, 0.4934, 0.8722], ["O", 0.8691, 0.3671, 0.4569], ["Ti", 0.9279, 0.032, 0.8479], ["O", 0.6988, 0.858, 0.8192], ["O", 0.0525, 0.5913, 0.7576], ["Be", 0.8023, 0.3138, 0.6086], ["Be", 0.866, 0.8622, 0.9275], ["O", 0.3626, 0.6014, 0.5689], ["O", 0.2194, 0.0429, 0.9509], ["Be", 0.8189, 0.8571, 0.7978], ["O", 0.7425, 0.5596, 0.8684], ["O", 0.8875, 0.6904, 0.6286], ["Be", 0.351, 0.773, 0.8895], ["O", 0.328, 0.98, 0.6286], ["Ti", 0.1086, 0.1243, 0.5259], ["Ti", 0.4681, 0.5671, 0.6259], ["Ti", 0.2899, 0.7447, 0.5471], ["O", 0.3576, 0.9047, 0.874], ["Be", 0.0556, 0.0173, 0.6614], ["Be", 0.44, 0.4486, 0.6989], ["Ti", 0.6159, 0.1952, 0.8481], ["O", 0.9207, 0.8934, 0.8774], ["O", 0.3543, 0.4626, 0.6567], ["O", 0.7521, 0.3305, 0.7008], ["Be", 0.9896, 0.7577, 0.6606], ["O", 0.4601, 0.2691, 0.5408], ["O", 0.9123, 0.5173, 0.6964], ["Ti", 0.848, 0.6866, 0.862], ["O", 0.2451, 0.7114, 0.4904], ["Be", 0.2503, 0.0963, 0.6133], ["Ti", 0.3992, 0.3618, 0.9077], ["Ti", 0.0213, 0.5091, 0.6462], ["Ti", 0.4424, 0.8914, 0.6517], ["O", 0.5337, 0.4593, 0.5859], ["Be", 0.0511, 0.8745, 0.7261], ["O", 0.076, 0.0276, 0.4773], ["O", 0.9161, 0.9623, 0.7896], ["O", 0.1703, 0.2463, 0.4862], ["O", 0.423, 0.9029, 0.7101], ["O", 0.9726, 0.1586, 0.8912], ["Ti", 0.6126, 0.1891, 0.5385], ["O", 0.2224, 0.287, 0.8907], ["O", 0.1144, 0.1195, 0.6341], ["O", 0.483, 0.5766, 0.8098], ["O", 0.7129, 0.5131, 0.9483], ["O", 0.8678, 0.7173, 0.7969], ["O", 0.7124, 0.7653, 0.4971], ["Ti", 0.7623, 0.3321, 0.7656], ["O", 0.375, 0.8754, 0.9825], ["O", 0.76, 0.7541, 0.9122], ["Be", 0.3294, 0.2407, 0.5662], ["O", 0.5585, 0.5076, 0.6783], ["O", 0.2775, 0.9511, 0.7881], ["Ti", 0.9606, 0.1126, 0.7554], ["O", 0.5434, 0.7079, 0.9621], ["O", 0.6282, 0.1278, 0.9809], ["O", 0.4846, 0.6999, 0.8764], ["O", 0.7812, 0.8707, 0.5802], ["O", 0.1219, 0.6263, 0.9871], ["O", 0.9479, 0.778, 0.7126], ["O", 0.4772, 0.8212, 0.7951], ["O", 0.4512, 0.2984, 0.9606], ["O", 0.8049, 0.1663, 0.7577], ["Ti", 0.7278, 0.7655, 0.6436], ["O", 0.373, 0.8734, 0.4477], ["Ti", 0.1364, 0.1592, 0.9178], ["Be", 0.46, 0.5452, 0.8592], ["O", 0.0363, 0.1625, 0.8047], ["O", 0.9889, 0.2603, 0.7163], ["Be", 0.5034, 0.7089, 0.8237], ["O", 0.7292, 0.2995, 0.8899], ["O", 0.2657, 0.3811, 0.552], ["O", 0.4291, 0.7266, 0.6403], ["O", 0.2803, 0.4868, 0.9502], ["O", 0.7307, 0.5171, 0.7501], ["O", 0.92, 0.7303, 0.542], ["Be", 0.3099, 0.3069, 0.7563], ["Be", 0.7899, 0.7817, 0.5374], ["O", 0.1725, 0.3634, 0.7809], ["O", 0.7344, 0.6905, 0.6959], ["O", 0.698, 0.2118, 0.4868], ["O", 0.7767, 0.105, 0.8552], ["Be", 0.0833, 0.721, 0.9102], ["O", 0.5442, 0.4741, 0.8955], ["O", 0.0269, 0.2552, 0.5581], ["Ti", 0.1742, 0.6347, 0.7187], ["Ti", 0.1862, 0.2385, 0.829], ["Ti", 0.2459, 0.3213, 0.66], ["O", 0.3205, 0.2041, 0.8005], ["O", 0.5034, 0.0345, 0.4898], ["O", 0.249, 0.1132, 0.5564]]}, "structure_after_r2scan": {"lattice_angstrom": [[10.88, 0.0, 0.0], [0.0, 10.88, 0.0], [0.0, 0.0, 30.726]], "sites_fractional": [["Si", 0.9936, 0.9771, 0.4376], ["Si", 0.2488, 0.278, 0.4429], ["Si", 0.9793, 0.4696, 0.4461], ["Si", 0.2795, 0.7627, 0.4407], ["Si", 0.4735, 0.9855, 0.4424], ["Si", 0.7703, 0.265, 0.4428], ["Si", 0.4732, 0.4685, 0.4424], ["Si", 0.7725, 0.789, 0.4488], ["Si", 0.1177, 0.3806, 0.3961], ["Si", 0.3633, 0.1289, 0.4016], ["Si", 0.1277, 0.8609, 0.3967], ["Si", 0.382, 0.6201, 0.398], ["Si", 0.6241, 0.3697, 0.3999], ["Si", 0.8793, 0.1247, 0.3987], ["Si", 0.6269, 0.8822, 0.4012], ["Si", 0.8712, 0.6278, 0.4068], ["Si", 0.9996, 0.2488, 0.3531], ["Si", 0.2478, 0.9989, 0.3547], ["Si", 0.9952, 0.7407, 0.3551], ["Si", 0.2499, 0.5023, 0.3536], ["Si", 0.4963, 0.2467, 0.3553], ["Si", 0.7503, 0.0022, 0.3545], ["Si", 0.506, 0.7517, 0.355], ["Si", 0.7493, 0.5028, 0.3571], ["Si", 0.125, 0.125, 0.3098], ["Si", 0.375, 0.375, 0.3098], ["Si", 0.125, 0.625, 0.3098], ["Si", 0.375, 0.875, 0.3098], ["Si", 0.625, 0.125, 0.3098], ["Si", 0.875, 0.375, 0.3098], ["Si", 0.625, 0.625, 0.3098], ["Si", 0.875, 0.875, 0.3098], ["Si", 0.0, 0.0, 0.2656], ["Si", 0.25, 0.25, 0.2656], ["Si", 0.0, 0.5, 0.2656], ["Si", 0.25, 0.75, 0.2656], ["Si", 0.5, 0.0, 0.2656], ["Si", 0.75, 0.25, 0.2656], ["Si", 0.5, 0.5, 0.2656], ["Si", 0.75, 0.75, 0.2656], ["Si", 0.125, 0.375, 0.2213], ["Si", 0.375, 0.125, 0.2213], ["Si", 0.125, 0.875, 0.2213], ["Si", 0.375, 0.625, 0.2213], ["Si", 0.625, 0.375, 0.2213], ["Si", 0.875, 0.125, 0.2213], ["Si", 0.625, 0.875, 0.2213], ["Si", 0.875, 0.625, 0.2213], ["Si", 0.0, 0.25, 0.177], ["Si", 0.25, 0.0, 0.177], ["Si", 0.0, 0.75, 0.177], ["Si", 0.25, 0.5, 0.177], ["Si", 0.5, 0.25, 0.177], ["Si", 0.75, 0.0, 0.177], ["Si", 0.5, 0.75, 0.177], ["Si", 0.75, 0.5, 0.177], ["Si", 0.125, 0.125, 0.1328], ["Si", 0.375, 0.375, 0.1328], ["Si", 0.125, 0.625, 0.1328], ["Si", 0.375, 0.875, 0.1328], ["Si", 0.625, 0.125, 0.1328], ["Si", 0.875, 0.375, 0.1328], ["Si", 0.625, 0.625, 0.1328], ["Si", 0.875, 0.875, 0.1328], ["Si", 0.0002, 0.0004, 0.0869], ["Si", 0.2518, 0.2486, 0.0874], ["Si", 0.9972, 0.505, 0.0879], ["Si", 0.2479, 0.7515, 0.0885], ["Si", 0.4996, 0.0003, 0.0892], ["Si", 0.7506, 0.2503, 0.0887], ["Si", 0.5013, 0.4987, 0.087], ["Si", 0.7491, 0.7504, 0.0866], ["Si", 0.1285, 0.3812, 0.0456], ["Si", 0.3768, 0.1206, 0.0428], ["Si", 0.1263, 0.8765, 0.0415], ["Si", 0.373, 0.6259, 0.0444], ["Si", 0.6277, 0.372, 0.0423], ["Si", 0.8738, 0.1268, 0.0433], ["Si", 0.6266, 0.8826, 0.0437], ["Si", 0.8713, 0.6268, 0.0395], ["Si", 0.9837, 0.2773, 0.0043], ["Si", 0.2735, 0.9781, 0.9969], ["Si", 0.0235, 0.731, 0.9978], ["Si", 0.2308, 0.5215, 0.9994], ["Si", 0.5254, 0.2217, 0.0004], ["Si", 0.7352, 0.0205, 0.9972], ["Si", 0.4773, 0.7758, 0.0043], ["Si", 0.7717, 0.4722, 0.9963], ["O", 0.199, 0.0726, 0.8586], ["O", 0.6022, 0.0143, 0.563], ["O", 0.6851, 0.6275, 0.6101], ["O", 0.6313, 0.8869, 0.637], ["O", 0.3371, 0.2158, 0.6172], ["O", 0.0478, 0.9973, 0.7096], ["Be", 0.8877, 0.2501, 0.6814], ["Be", 0.037, 0.2131, 0.6155], ["Ti", 0.3602, 0.8184, 0.7539], ["O", 0.6435, 0.2816, 0.8004], ["O", 0.0642, 0.5165, 0.5771], ["O", 0.2871, 0.234, 0.7096], ["O", 0.1377, 0.7505, 0.5656], ["Be", 0.4166, 0.5247, 0.7708], ["O", 0.2204, 0.6913, 0.9029], ["Ti", 0.6263, 0.6426, 0.9181], ["O", 0.0179, 0.9917, 0.5554], ["Be", 0.26, 0.5543, 0.9085], ["O", 0.8801, 0.3723, 0.9843], ["Be", 0.819, 0.5699, 0.605], ["O", 0.4158, 0.4033, 0.7451], ["O", 0.4781, 0.2358, 0.8745], ["Be", 0.8379, 0.2067, 0.8843], ["O", 0.1182, 0.6433, 0.6596], ["O", 0.9927, 0.7784, 0.9476], ["Ti", 0.3547, 0.0089, 0.8358], ["O", 0.3401, 0.6312, 0.7461], ["O", 0.8491, 0.4398, 0.6172], ["Ti", 0.7354, 0.4826, 0.6899], ["O", 0.9134, 0.3762, 0.7828], ["Ti", 0.1151, 0.3875, 0.5378], ["O", 0.5391, 0.0323, 0.8298], ["O", 0.1927, 0.7951, 0.7276], ["O", 0.807, 0.9573, 0.9579], ["O", 0.0279, 0.877, 0.6372], ["O", 0.7203, 0.2463, 0.5742], ["Be", 0.0457, 0.6394, 0.5514], ["O", 0.1579, 0.4514, 0.6986], ["Be", 0.4999, 0.9538, 0.5328], ["O", 0.065, 0.2274, 0.9633], ["Ti", 0.9913, 0.8496, 0.5784], ["O", 0.9781, 0.6554, 0.8758], ["Be", 0.689, 0.4317, 0.8966], ["O", 0.0558, 0.4899, 0.4927], ["Be", 0.5912, 0.9008, 0.8181], ["O", 0.414, 0.8477, 0.5465], ["Ti", 0.4424, 0.4375, 0.5393], ["O", 0.9002, 0.2118, 0.634], ["O", 0.1003, 0.3431, 0.6324], ["Ti", 0.8928, 0.6386, 0.7385], ["Ti", 0.0525, 0.3905, 0.7462], ["Be", 0.6815, 0.9365, 0.592], ["O", 0.5187, 0.5061, 0.492], ["O", 0.3584, 0.3759, 0.4576], ["O", 0.8859, 0.8881, 0.4579], ["O", 0.3282, 0.4818, 0.8731], ["O", 0.8733, 0.3671, 0.4589], ["Ti", 0.9328, 0.0289, 0.8466], ["O", 0.7177, 0.8438, 0.8253], ["O", 0.0586, 0.5788, 0.7565], ["Be", 0.818, 0.2985, 0.6054], ["Be", 0.8671, 0.8581, 0.9285], ["O", 0.3726, 0.5866, 0.5679], ["O", 0.2203, 0.0373, 0.9514], ["Be", 0.8266, 0.8478, 0.7954], ["O", 0.7301, 0.5592, 0.8668], ["O", 0.9064, 0.6743, 0.627], ["Be", 0.3438, 0.7591, 0.8893], ["O", 0.3412, 0.967, 0.6278], ["Ti", 0.1164, 0.113, 0.526], ["Ti", 0.4738, 0.55, 0.6244], ["Ti", 0.3034, 0.7311, 0.5454], ["O", 0.3556, 0.8905, 0.8734], ["Be", 0.0712, 0.0027, 0.6588], ["Be", 0.4505, 0.4369, 0.6984], ["Ti", 0.6197, 0.1878, 0.8475], ["O", 0.9275, 0.9018, 0.8805], ["O", 0.3646, 0.4456, 0.6563], ["O", 0.7636, 0.3147, 0.6972], ["Be", 0.0092, 0.743, 0.658], ["O", 0.4721, 0.2582, 0.5401], ["O", 0.9244, 0.5019, 0.6941], ["Ti", 0.8292, 0.6897, 0.8582], ["O", 0.2566, 0.7024, 0.4894], ["Be", 0.2644, 0.0835, 0.6112], ["Ti", 0.4004, 0.351, 0.9085], ["Ti", 0.0335, 0.4953, 0.643], ["Ti", 0.4544, 0.8744, 0.6502], ["O", 0.5439, 0.4465, 0.5853], ["Be", 0.0691, 0.8621, 0.723], ["O", 0.0843, 0.0306, 0.4753], ["O", 0.9222, 0.9518, 0.7885], ["O", 0.1676, 0.255, 0.4884], ["O", 0.4413, 0.8835, 0.7094], ["O", 0.9773, 0.1614, 0.8876], ["Ti", 0.6234, 0.1747, 0.5366], ["O", 0.2269, 0.276, 0.8906], ["O", 0.1283, 0.1064, 0.632], ["O", 0.4831, 0.5599, 0.8117], ["O", 0.7157, 0.5105, 0.9481], ["O", 0.8654, 0.7078, 0.7908], ["O", 0.7192, 0.7626, 0.4971], ["Ti", 0.7699, 0.3162, 0.7628], ["O", 0.3757, 0.8718, 0.9831], ["O", 0.7551, 0.7533, 0.9111], ["Be", 0.3416, 0.2303, 0.565], ["O", 0.568, 0.4957, 0.6773], ["O", 0.2947, 0.9401, 0.7866], ["Ti", 0.9713, 0.098, 0.753], ["O", 0.5447, 0.7054, 0.9632], ["O", 0.629, 0.1228, 0.9816], ["O", 0.4772, 0.6865, 0.8774], ["O", 0.7962, 0.8554, 0.5808], ["O", 0.1219, 0.6205, 0.9872], ["O", 0.9665, 0.7667, 0.7093], ["O", 0.4933, 0.8058, 0.7965], ["O", 0.4491, 0.2867, 0.9608], ["O", 0.8152, 0.1505, 0.7533], ["Ti", 0.7447, 0.7506, 0.6409], ["O", 0.3736, 0.8752, 0.4503], ["Ti", 0.1369, 0.1515, 0.9182], ["Be", 0.4573, 0.5339, 0.8613], ["O", 0.0461, 0.1497, 0.8023], ["O", 0.0002, 0.2484, 0.7146], ["Be", 0.5002, 0.6922, 0.8254], ["O", 0.7309, 0.2968, 0.8875], ["O", 0.2775, 0.3697, 0.5522], ["O", 0.4374, 0.7113, 0.6391], ["O", 0.2808, 0.4794, 0.9513], ["O", 0.7374, 0.4974, 0.747], ["O", 0.9274, 0.7095, 0.5414], ["Be", 0.3189, 0.2932, 0.7559], ["Be", 0.8008, 0.7695, 0.5364], ["O", 0.1808, 0.3504, 0.7803], ["O", 0.7525, 0.6766, 0.6941], ["O", 0.7055, 0.2043, 0.4854], ["O", 0.7819, 0.1026, 0.8527], ["Be", 0.0733, 0.7141, 0.9078], ["O", 0.5419, 0.4639, 0.8975], ["O", 0.0395, 0.2456, 0.5589], ["Ti", 0.1839, 0.6193, 0.7187], ["Ti", 0.1951, 0.226, 0.8288], ["Ti", 0.2574, 0.3028, 0.6599], ["O", 0.331, 0.1938, 0.8006], ["O", 0.511, 0.0297, 0.491], ["O", 0.2617, 0.1037, 0.5544]]}, "definitions": "The barrier for holes is the channel's valence edge less the insulator's, and that for electrons is the insulator's conduction edge less the channel's. By our own rule, the glass's valence edge passes over one filled level for every 20 anions, which in oxides usually puts it 0.2 to 0.7 eV under the highest, and with nitrogen can put it further. Its conduction edge passes over up to as many empty levels that are spread over fewer than ten atoms.", "notes_on_the_results": {"why_null": "Most of this design's stacks have no gap, so charge can cross their interfaces and pin the line-up. The mean barriers are left null, as are those of each stack with no gap."}, "run_times": ["r²SCAN and HSE06 on the channel's crystal in our DFT code (8 atoms): 26 s on 16 vCPUs (Intel Xeon).", "melt, quench and vibrations of the glass with PET-MAD, 6 runs (120 atoms): 2,001 to 2,997 s each on 4 vCPUs (AMD EPYC, Intel Xeon).", "r²SCAN relaxation of the glass in our DFT code, 6 runs (120 atoms): 255 to 1,014 s each on 16 vCPUs (AMD EPYC, Intel Xeon).", "levels of the glass in our DFT code, once with HSE06 and twice with dielectric-dependent PBE0, 6 runs (120 atoms): 254 to 688 s each on 16 vCPUs (AMD EPYC, Intel Xeon).", "melt and quench of the insulator on the channel with PET-MAD, 10 runs (234 atoms): 1,028 to 6,361 s each on 16 vCPUs (AMD EPYC).", "r²SCAN relaxation of the stack in our DFT code, 10 runs (234 atoms): 130 to 381 s each on 16 vCPUs (AMD EPYC, Intel Xeon)."]}